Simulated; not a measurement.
{"material": "amorphous SnO₂", "defect": "Nb in place of Sn", "method": "These results are calculated by density functional theory, in the hybrid HSE06 unless a key names another functional. The film is modelled by 6 periodic cells, with no surface, which were chosen from 8 for a low energy and a wide gap. First the learned potential PET-MAD-S 1.6 quenched them from the melt at about 60 K/ps, with springs to keep hot anions from pairing. r²SCAN then aged each by keeping whichever of over 100 local disturbances lowered it, and r²SCAN+rVV10 relaxed it to zero stress. Plain r²SCAN then relaxed its atoms once more. Each site is a random Sn atom of a cell. The film only relaxes about the defect, and isn't melted or annealed with it, so an impurity that was there during growth may be bonded otherwise. Our plane-wave PAW DFT code relaxed each charge at fixed volume and spin, first in r²SCAN (500 eV) from distorted starts and from the neighbouring charges' structures, and then in HSE06 (450 eV) from the best of those, at the k-point (¼, ¼, ¼), with Γ too for the band edges. Spin–orbit coupling and zero-point motion are left out. Charged cells have Kumagai and Oba's correction, and vertical levels that of Gake et al., both in our own code, with the film's dielectric constants from perturbation theory in r²SCAN, at Γ in one to three of its cells.", "known_error": "In our tests, mostly on vacancies, H and main-group guests in oxides and nitrides, a site's thermodynamic level in HSE06 moved by 0.05 eV in VASP at the same structures (root mean square), by 0.2 in a cell four times as large, and by 0.2 with 60% more starts, which moved a mean of six sites by 0.1. Most hardly moved, and a few by 1 eV or more. Those starts moved HSE06's vertical levels by 0.4 eV, and formation energies in both HSE06 and r²SCAN by 0.2, apart from two sites in Si₃N₄. Where we compared them, HSE06's gaps of such cells lay from about 1.5 eV under measured ones (SiO₂ and AlN) to about 1 over (Nb₂O₅), so whether a level near an edge is in a real film's gap isn't settled.", "check_against_measurements": "In HSE06, eleven vertical levels in amorphous oxides were 0.9 eV from measured absorption, photoemission and detrapping energies (root mean square), which misses our bar of 0.6, though an absorption also has the attraction that these leave out. The error in a change was 1.2 eV, against 2.1 for predicting none. HSE06's thermodynamic levels in two silicate glasses failed against redox potentials in melts: under 80% of pairs were in order, and changes were worse than predicting none. A melt compensates each charge and these cells don't, and the errors follow the defect's charge, by about 1 eV for each unit.", "definitions": "A level is the Fermi level at which two relaxed charges are equal in energy, whatever barrier lies between them. A vertical level keeps the atoms of its first charge, and has no attraction between electron and hole. Each method's edges are its own highest filled and lowest empty levels of the same cell with nothing added. They can be tail states, and they and the film's own traps can lie on the miscoordinated atoms that a fast quench leaves. U is the level at which a charge gains an electron less that at which it loses one. It is given only at sites where every carrier is on or beside the defect, and the spin on the Nb changes in both steps with no bond between anions made or broken, so its mean needn't be the difference of the mean levels. A carrier counts as spread if under about half of it lies in a sphere of 15 atoms' volume. So small a cell can't hold a shallow, hydrogen-like state. A state with no unpaired electron is spin-restricted. Each method has its own state of each charge, which is the lowest that it found, except that one with a spread carrier has to be 0.7 eV lower to count, and one with a carrier trapped elsewhere 0.5 eV. Charges that weren't tried can be lower, as the film itself can trap further carriers. A bond is any contact within 0.45 Å of the covalent radii's sum that no third atom bridges at over 80°. Formation energies have the Fermi level at the method's own valence edge, and exchange atoms with bcc Nb and grey Sn. They leave out what the glass itself gained, where undoing the defect shows a gain. If the Nb held all the change, its formal valence would be the charge plus 4. An atom's spin or share is that in its Voronoi cell.", "charges_tried": ["+1", "0", "−1"], "site": "5 of 6", "place_angstrom": [9.34, 7.26, 2.1], "bonds_of_the_Sn_that_was_there_in_r2scan": "O at 2.02, O at 2.02, O at 2.08, O at 2.09, O at 2.10, O at 2.18 Å", "the_host_cells_atoms_by_number_of_bonds_in_r2scan": {"O": {"2": 4, "3": 64, "4": 2}, "Sn": {"5": 5, "6": 27, "7": 3}}, "structure_before_relaxing_made_from_the_r2scan_host": {"lattice_angstrom": [[10.999, 0.039, -0.393], [0.041, 11.011, -0.173], [-0.396, -0.174, 11.246]], "positions_angstrom": {"O1": [5.16, 1.58, 5.37], "O2": [10.56, 9.31, 7.0], "O3": [10.29, 1.19, 9.83], "O4": [6.79, 6.01, 6.12], "O5": [5.64, 6.59, 3.9], "O6": [10.06, 11.08, 2.39], "O7": [3.19, 2.37, 7.11], "O8": [4.18, -0.29, 0.01], "O9": [5.4, 4.5, 10.66], "O10": [1.7, 9.64, 9.45], "O11": [12.05, 3.11, 1.48], "O12": [3.47, 4.23, 0.75], "O13": [0.71, -0.47, 5.61], "O14": [5.01, 7.01, 1.04], "O15": [10.18, 3.04, 3.73], "O16": [3.31, -0.36, 6.26], "O17": [2.47, 1.65, 10.65], "O18": [0.28, 3.88, 10.77], "O19": [10.92, 8.22, 2.92], "O20": [6.05, 0.03, 3.62], "O21": [4.63, 1.61, 9.23], "O22": [2.58, 7.55, 3.49], "O23": [3.5, 5.84, 5.89], "O24": [7.61, 5.75, 9.21], "O25": [5.0, 4.12, 6.96], "O26": [7.13, 2.93, 7.79], "O27": [7.72, 1.89, 2.9], "O28": [1.8, 4.01, 5.3], "O29": [8.83, 4.14, 5.63], "O30": [1.65, 6.18, 11.36], "O31": [4.66, 9.42, 1.79], "O32": [8.1, 6.83, 0.45], "O33": [9.49, 3.71, 8.27], "O34": [7.95, 8.96, 8.23], "O35": [3.22, 4.44, 9.3], "O36": [4.24, 3.69, 3.84], "O37": [2.08, 5.08, 2.97], "O38": [7.77, 4.01, 1.56], "O39": [9.13, 8.02, 5.48], "O40": [1.6, 7.79, 5.93], "O41": [6.19, 11.22, 7.11], "O42": [0.93, 4.31, 7.7], "O43": [1.56, 1.57, 4.4], "O44": [6.83, 9.16, 5.61], "O45": [9.15, 0.39, 7.73], "O46": [7.7, 10.98, 0.9], "O47": [7.83, 8.57, 2.98], "O48": [0.97, 6.83, 8.59], "O49": [8.4, 6.04, 3.49], "O50": [4.33, 9.01, 4.5], "O51": [-0.01, 5.86, 5.43], "O52": [10.19, 6.53, 10.22], "O53": [1.21, 0.37, 1.1], "O54": [1.89, 8.91, 0.87], "O55": [4.59, 9.71, 8.84], "O56": [9.59, 6.15, 7.47], "O57": [-0.06, 1.91, 6.45], "O58": [7.27, 0.79, 9.9], "O59": [8.19, 2.99, 10.65], "O60": [1.47, 0.69, 8.34], "O61": [5.68, 2.21, 1.03], "O62": [6.97, 8.93, -0.85], "O63": [1.99, 10.18, 3.09], "O64": [9.65, 8.79, 0.7], "O65": [3.67, 1.5, 2.64], "O66": [10.3, 5.55, 1.67], "O67": [3.43, 7.5, 10.03], "O68": [6.59, 3.73, 4.27], "O69": [8.82, 11.02, 4.71], "O70": [10.29, 9.07, 9.7], "Sn71": [8.4, 3.98, 3.48], "Sn72": [6.51, 10.19, 8.89], "Sn73": [2.29, 9.3, 4.84], "Sn74": [1.85, 6.11, 4.68], "Sn75": [5.34, 10.54, 5.31], "Sn76": [7.97, 4.87, 7.37], "Sn77": [5.09, 8.84, -0.18], "Sn78": [0.31, 9.62, 1.94], "Sn79": [-0.17, 5.15, 9.22], "Sn80": [7.42, 7.38, 4.67], "Sn81": [8.59, 1.99, 8.88], "Sn82": [2.4, 3.07, 3.42], "Sn83": [10.82, 3.91, 5.6], "Sn84": [-0.12, -0.47, 9.06], "Sn85": [3.07, -0.22, 1.71], "Sn86": [10.83, 7.4, 6.47], "Sn87": [3.59, 5.68, 10.91], "Sn88": [5.25, 4.98, 5.13], "Sn89": [5.58, 2.09, 3.35], "Sn90": [7.99, 10.62, 2.82], "Sn91": [7.33, 4.84, 11.03], "Sn92": [1.1, 7.9, 10.33], "Sn93": [2.93, 4.38, 7.31], "Sn94": [3.11, 0.05, 9.41], "Sn95": [8.58, 7.84, 10.12], "Sn96": [8.66, 9.8, 6.38], "Sn97": [4.52, 3.03, -0.44], "Sn98": [-0.47, 0.97, 4.65], "Sn99": [4.43, 7.76, 2.85], "Sn100": [1.85, 1.08, 6.4], "Sn101": [1.06, 2.13, 0.14], "Sn102": [5.31, 2.14, 7.32], "Sn103": [7.63, 1.91, 0.76], "Sn104": [12.01, 5.13, 0.87], "Nb105": [9.34, 7.26, 2.1]}}, "gap_in_hse06_ev": 2.3, "gap_in_r2scan_ev": 1.23, "levels": [{"charges": "+1/0", "above_valence_edge_in_hse06_ev": null, "below_conduction_edge_in_hse06_ev": null, "notes_on_hse06": ["Here there is no value, as a carrier is spread over the cell at charge 0."]}, {"charges": "0/−1", "above_valence_edge_in_hse06_ev": null, "below_conduction_edge_in_hse06_ev": null, "notes_on_hse06": ["Here there is no value, as a carrier is spread over the cell at charge 0 and −1."]}], "states_in_hse06": [{"charge": "+1", "unpaired_electrons": 0, "lowest_of_the_charges_tried_at_fermi_levels": "throughout the gap", "formation_energy_in_r2scan_ev": -6.15, "correction_included_in_hse06_ev": 0.13, "bonds_of_the_added_Nb": "O at 1.84, O at 1.85, O at 2.02, O at 2.04, O at 2.07, O at 2.27 Å", "unpaired_electrons_tried_in_either_method": [0], "starts": {"HSE06": 1, "r²SCAN": 6}, "largest_force_ev_per_angstrom": 0.008, "relaxed_positions_of_atoms_that_moved_over_0.15_angstrom": {"O19": [10.77, 8.26, 2.84], "O30": [1.68, 6.24, 11.22], "O38": [7.94, 4.03, 1.54], "O52": [10.17, 6.64, 10.11], "O66": [10.62, 5.84, 1.56], "O67": [3.62, 7.52, 9.93], "O70": [10.2, 9.2, 9.76], "Sn92": [0.93, 7.94, 10.32], "Sn104": [12.33, 5.1, 0.82], "Nb105": [9.47, 7.2, 2.07]}}, {"charge": "0", "unpaired_electrons": 1, "carriers": "some spread over the cell", "bonds_of_the_added_Nb": "O at 1.85, O at 1.85, O at 2.02, O at 2.04, O at 2.06, O at 2.25 Å", "atoms_with_most_spin": [{"atom": "Sn95", "spin": 0.04, "from_the_added_atom_angstrom": 3.4, "bonds": "O at 2.06, O at 2.12, O at 2.14, O at 2.16, O at 2.18, O at 2.27, O at 2.50 Å"}], "unpaired_electrons_tried_in_either_method": [1], "starts": {"HSE06": 2, "r²SCAN": 7}, "largest_force_ev_per_angstrom": 0.025, "relaxed_positions_of_atoms_that_moved_over_0.15_angstrom": {"O19": [10.77, 8.26, 2.85], "O32": [8.26, 6.79, 0.47], "O38": [7.94, 4.02, 1.55], "O66": [10.61, 5.83, 1.58], "O67": [3.57, 7.53, 9.96], "Sn104": [12.32, 5.09, 0.82], "Nb105": [9.47, 7.2, 2.08]}}, {"charge": "−1", "unpaired_electrons": 0, "carriers": "some spread over the cell", "bonds_of_the_added_Nb": "O at 1.85, O at 1.85, O at 2.02, O at 2.04, O at 2.04, O at 2.24 Å", "other_minima": [{"uncorrected_energy_over_this_in_hse06_ev": 0.61, "unpaired_electrons": 2}], "unpaired_electrons_tried_in_either_method": [0, 2], "starts": {"HSE06": 4, "r²SCAN": 11}, "largest_force_ev_per_angstrom": 0.013, "relaxed_positions_of_atoms_that_moved_over_0.15_angstrom": {"O19": [10.78, 8.25, 2.84], "O32": [8.26, 6.79, 0.48], "O38": [7.94, 4.02, 1.55], "O66": [10.6, 5.81, 1.6], "Sn104": [12.3, 5.09, 0.83]}}]}